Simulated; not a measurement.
{"formula": "CaMgCu", "space_group": "Cmcm", "property": "optical response and colour of a metal", "method": {"name": "r²SCAN", "program": "dft", "known_error": "In our tests on 21 metals, its reflectance near 633 nm missed the measured one by 4 percentage points in the median, but by 19 to 28 in copper, TiN and AuAl₂, and in an earlier test by 38 in VN."}, "notes": ["The spectrum is that of independent particles, without local fields or spin–orbit coupling. The free electrons' damping isn't calculated, but taken as 0.1 eV. The transitions between bands are smeared by 0.1 eV, and their lifetimes, which would smooth peaks and dips, are left out.", "A reflectance is a flat surface's at normal incidence, and the colour is that of its mirror reflection in daylight. They and ε are means over polarisations. The film is free-standing and has that mean ε, and the sunlight is AM1.5G. The sphere is far smaller than the wavelength, and a value for a range is a mean over photon energy.", "r²SCAN puts the filled d bands of Cu too high, so any transitions from them begin too low, in a true metal by some tenths of an eV.", "The lowest plasmon is taken as the first energy at which ε₁ rises through zero with an ε₂ under 2, or under 5 if that zero is sharp. The strongest peak of energy loss can lie far higher. Over 8 eV ε₁ often grazes zero, so the plasmon can be many eV wide, and another zero could have counted. Its energy hasn't been tested against measurement."], "values": {"unscreened_plasma_energy_of_free_electrons_eV": 5.45, "least_unscreened_plasma_energy_over_polarisations_eV": 4.54, "polarisation_of_plasmon_and_onset": "along a", "lowest_plasmon_eV": 10.72, "interband_onset_eV": null, "reflectance_percent": {"450 nm": 71, "550 nm": 75, "633 nm": 77, "650 nm": 77}, "permittivity_at_633_nm": {"ε1": -14, "ε2": 9.3}, "interband_ε2": {"0.5 eV": 61, "0.75 eV": 47, "1 eV": 28, "1.25 eV": 21, "1.5 eV": 18, "2 eV": 8.5, "3 eV": 3.9, "5 eV": 2.6}, "plasmonic_quality_−ε1/ε2_at_633_nm": 1.6, "colour_CIELAB": {"L*": 90, "a*": 0, "b*": 4, "C*": 4}, "sunlight_absorbed_by_an_opaque_piece_percent": 23, "daylight_through_a_10_nm_film_percent": 41, "width_of_hyperbolic_range_eV": 0.0, "absorption_of_a_small_sphere_in_water_um2_per_um3": {"400 to 700 nm": 30, "700 to 1350 nm": 3.7}, "mean_interband_ε2_from_800_to_2500_nm": 34}, "structure": {"cell": {"a": 4.314, "b": 10.667, "c": 5.943}, "sites": [["Ca", "4c", 0, 0.2933, 0.25], ["Mg", "4a", 0, 0, 0], ["Cu", "4c", 0, 0.5797, 0.25]], "relaxed_in": "r²SCAN", "starting_structure": "a calculated one from the Alexandria database"}, "ground_state": {"method": "r²SCAN", "program": "dft", "energy_above_hull_meV_per_atom": 32, "magnetic_order": "none"}, "notes_on_the_results": {"notes": ["The free electrons' plasma energy is 5.45 eV (6.6 along a, 4.5 along b and 5.0 along c). The plasmon is given for light polarised along a, where the crystal conducts best. With the transitions between bands, the lowest plasmon lies at 10.72 eV, where that polarisation's ε₁ rises through zero and ε₂, with the free electrons' part, is 0.49.", "For light polarised along a, the ε₂ of the transitions between bands is already over 1 at 0.3 eV, the lowest energy that is looked at, so no onset is given. A clear window, in which it stays under 1 just above the plasmon, is looked for only where the plasmon lies under 5 eV.", "At 633 nm, by axis, ε is −17 + 5.5i along a, −10 + 11i along b and −16 + 12i along c. Depending on the polarisation, it reflects 87% along a, 68% along b and 77% along c, a contrast of 19 points.", "The absorption of a small sphere of it in water has no strong, clear peak between 0.5 and 5 eV, but rises to 134 μm² per μm³ by 5 eV. The sphere's plasmon needs ε₁ near −3.5 and a small ε₂.", "The remaining notes are on the crystal's structure and ground state.", "Another structure of this formula, one from Alexandria in space group Pnma, lies 15 meV per atom below the crystal."]}, "run_times": {"this_property": ["r²SCAN single point with independent-particle optics (6 atoms, 400 k-points, 100-point k-mesh for the optics, 89 bands, k·p interpolation between the k-points): 1.7 min on 4 vCPUs (Intel Xeon)."]}}